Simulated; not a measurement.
{"material": "amorphous SiO₂/largely crystalline HfO₂ with an oxide layer of 50% Ga and 50% Nb", "family": "dipole layers between amorphous silica and largely crystalline hafnia", "design": {"dopant": "Ga", "codopant": "Nb", "share": 50}, "added_cations_1e14_per_cm2": {"Ga": 3.63, "Nb": 3.63}, "method": "Learned potentials made this structure. NEP89 quenched the two films, and PET-MAD relaxed them, and then, with every mass set to 25 u, melted the middle of the stack at 5000 K, held it at 3200 K for 4.5 ps, cooled it to 1400 K in 9 ps and then to 100 K, and relaxed it. r²SCAN at 500 eV (PAW, Γ point, dipole correction) then relaxed it for up to 12 steps, towards 0.12 eV/Å. Atoms tagged 0 stayed where the potentials put them, and those tagged 2 moved as one body. The undoped stacks' and crystalline oxides' values were calculated beforehand in the DFT code, with the same PAW files. A threshold shift is the vacuum step of a blank, which is the same stack with a layer of HfO₂, less this stack's.", "check_against_measurements": "This method missed its check: for six elements, differences between mean shifts were 0.32 V off, where 0.25 was allowed and predicting no change gives 0.44. That supports a large change's direction, and not its size. The other quantities are unchecked. No measured shift was compared for Ga. No measured shift was compared for Nb.", "limits": "There is no silicon channel, gate metal or fixed charge, and the layer was put at the interface by hand. The potentials have no explicit long-range electrostatics. PET-MAD's energies favour large dipoles more than r²SCAN's do, so it probably exaggerates differences between layers. The slab's free faces can set its gap. The melt's height is fixed by an assumed volume for each oxide, which the added thickness mostly repeats.", "note": "This is one small glass. Its step scatters from glass to glass by 0.6 to 1.2 V, depending on the layer, so only the mean of many is a prediction. A state's shares are as the DFT code divides it among the atoms, and another division would give other shares.", "zero_of_the_shifts": "The blank only adds HfO₂ to HfO₂, which should shift nothing, yet its vacuum step lies 0.26 ± 0.05 V from that of the stack with no layer, for an unknown cause. So the zero of these shifts is unsure by about that much, and those from the blank were mostly more negative than the measured ones. This layer's mean shift is negative from the blank and positive from the stack with no layer, so the calculation doesn't show which way it moves a threshold.", "threshold_shift_of_all_cells_V": {"mean": -0.053, "standard_error": 0.07, "cells": 127, "mean_from_the_stack_with_no_layer": 0.209}, "r2SCAN": {"vacuum_step_hafnia_less_silica_eV": -0.895, "slab_gap_eV": 3.409, "highest_filled_state_shares": {"O": 0.96, "Si": 0.0, "Hf": 0.04, "Nb": 0.0, "Ga": 0.0}, "lowest_empty_state_shares": {"O": 0.33, "Si": 0.02, "Hf": 0.02, "Nb": 0.61, "Ga": 0.03}, "threshold_shift_V": -0.723, "largest_force_left_eV_per_angstrom": 0.101, "dopants": {"Ga": {"effective_coordination_number": 3.97, "oxygen_bond_angstrom": 1.873, "share_of_its_oxygens_on_Si": 0.06, "share_of_its_oxygens_on_Hf": 0.82}, "Nb": {"effective_coordination_number": 5.06, "oxygen_bond_angstrom": 1.952, "share_of_its_oxygens_on_Si": 0.25, "share_of_its_oxygens_on_Hf": 0.6}}, "Si_O_Si_bridges": 43, "oxygens_on_one_Si": 10, "O_O_bonds": 0}, "structure_from_the_learned_potentials": {"cell_angstrom": [10.5, 10.5, 30.0], "elements": "O O O O O O Si Si O Si Si O Si Si O O O Si O O O O O Si O Si O O O O O O Si O O Si Si Si O Si O O O O Si O O O Si O O Si Si Si O Si O O O Si O Si O O O Si O O O Si O O O Hf O Hf O O Hf O O O O O Hf Hf O O O O O O Hf O Hf O O O O Hf O O O O O O Hf Hf Hf Hf O O Hf O O O Hf Hf O O O Hf O O O Hf Hf Hf O Hf O O O Hf Hf O O Hf O O O O O Hf O Nb O Ga Ga O O Nb O O O O Nb O O O Nb O O O O O Ga Ga", "tags": "010010110101110000001111100001100101110110010101000011100010001111111111211221122212122212112112111122211112121122222122212122222121121112112111111111111111111111111111", "positions_angstrom": [[6.141, 8.973, 7.743], [10.22, 3.349, 11.981], [9.391, 1.949, 9.503], [10.166, 5.298, 6.697], [0.88, 7.641, 10.241], [6.963, 2.756, 8.855], [8.33, 3.217, 9.596], [3.48, 5.647, 12.081], [1.742, 6.793, 5.925], [4.863, 8.456, 10.578], [8.683, 5.002, 7.303], [8.603, 0.562, 11.498], [8.717, 3.722, 12.425], [4.615, 1.572, 12.75], [5.403, 3.307, 6.897], [3.148, 7.397, 8.101], [1.824, 9.548, 8.426], [3.17, 6.574, 6.697], [3.683, 3.306, 8.875], [4.172, 9.455, 9.492], [5.212, 8.969, 12.057], [8.062, 2.542, 13.281], [4.812, 7.34, 14.039], [3.22, 3.119, 10.432], [6.148, 7.516, 10.083], [0.199, 6.823, 6.447], [8.494, 9.266, 7.019], [4.538, 7.1, 5.968], [6.724, 8.22, 5.447], [4.33, 2.36, 11.336], [1.931, 3.22, 13.238], [7.877, 6.436, 7.081], [0.592, 8.653, 9.013], [1.808, 2.346, 10.67], [10.077, 9.801, 9.496], [9.018, 0.428, 9.96], [1.189, 7.734, 11.819], [5.857, 8.408, 13.463], [7.638, 0.006, 9.257], [3.946, 6.31, 14.897], [6.054, 9.494, 14.628], [3.407, 5.007, 6.948], [8.854, 4.558, 8.876], [10.244, 7.542, 12.626], [5.357, 8.448, 6.386], [8.695, 5.146, 13.187], [4.016, 9.436, 6.728], [3.418, 0.465, 12.994], [8.147, 7.855, 6.237], [7.968, 3.675, 6.617], [6.979, 1.038, 6.91], [7.304, 10.127, 7.73], [1.907, 10.365, 13.123], [5.255, 6.145, 10.193], [6.113, 0.957, 12.524], [4.506, 4.257, 7.864], [0.11, 7.644, 7.849], [5.345, 5.358, 8.777], [3.586, 5.182, 13.729], [3.329, 9.028, 8.176], [9.567, 7.525, 5.469], [6.842, 2.643, 7.245], [7.872, 3.73, 11.048], [8.643, 3.252, 19.343], [3.873, 7.089, 10.587], [7.711, 1.052, 12.756], [4.579, 2.511, 14.057], [1.842, 9.184, 12.009], [5.149, 5.421, 11.655], [1.053, 2.468, 12.12], [2.181, 6.616, 12.395], [0.793, 0.968, 12.666], [10.402, 3.547, 24.551], [2.944, 3.284, 14.871], [6.693, 10.429, 20.833], [10.4, 10.237, 23.025], [5.15, 9.119, 22.738], [7.941, 6.156, 18.573], [0.365, 9.066, 19.13], [5.15, 6.397, 22.539], [5.151, 3.867, 22.729], [6.898, 3.548, 24.548], [0.189, 10.34, 20.754], [8.65, 9.122, 22.733], [6.909, 9.25, 18.966], [6.9, 4.986, 23.019], [10.403, 6.353, 24.491], [10.398, 1.104, 24.502], [6.95, 5.201, 20.85], [1.649, 9.117, 22.734], [0.119, 7.623, 20.578], [3.349, 5.065, 20.946], [1.649, 7.645, 24.122], [3.358, 0.307, 20.859], [3.514, 3.841, 19.289], [8.651, 3.872, 22.736], [6.979, 1.383, 16.166], [9.429, 0.304, 16.305], [5.205, 10.425, 18.774], [8.834, 7.261, 16.993], [5.158, 1.146, 22.541], [8.65, 6.4, 22.536], [3.397, 8.793, 24.553], [5.68, 7.518, 18.454], [8.916, 8.452, 18.967], [2.712, 7.03, 15.634], [6.193, 5.722, 17.317], [1.65, 2.398, 24.127], [8.672, 6.79, 20.42], [5.15, 7.646, 24.125], [10.2, 5.481, 17.701], [1.672, 2.695, 19.785], [10.402, 4.984, 23.019], [3.401, 6.351, 24.494], [1.655, 6.394, 22.536], [10.398, 8.794, 24.549], [3.4, 10.231, 23.024], [1.7, 1.723, 17.43], [6.899, 6.354, 24.493], [6.9, 8.795, 24.551], [8.651, 1.152, 22.541], [0.026, 4.024, 19.177], [1.652, 3.865, 22.732], [9.009, 8.458, 15.077], [3.401, 3.545, 24.55], [3.401, 4.983, 23.02], [8.649, 7.65, 24.121], [5.152, 2.4, 24.123], [3.403, 1.103, 24.494], [5.259, 6.708, 20.354], [1.646, 1.145, 22.544], [3.583, 7.679, 20.643], [1.559, 4.503, 16.012], [6.9, 10.238, 23.026], [1.482, 6.5, 17.059], [6.959, 7.874, 20.623], [1.606, 0.119, 18.558], [8.651, 2.399, 24.128], [10.392, 2.496, 17.768], [1.978, 5.17, 18.779], [6.905, 1.105, 24.502], [10.279, 5.138, 20.792], [7.464, 6.329, 15.893], [1.959, 6.609, 20.457], [7.424, 8.882, 17.004], [5.129, 0.827, 20.363], [3.331, 2.847, 17.589], [6.866, 3.838, 19.603], [1.596, 0.987, 20.577], [6.828, 3.701, 17.719], [1.836, 7.681, 18.692], [7.569, 10.251, 15.605], [0.234, 8.285, 16.986], [7.884, 0.727, 18.494], [1.452, 9.661, 14.508], [8.277, 0.06, 13.873], [8.302, 2.226, 17.449], [1.998, 1.669, 15.534], [5.028, 5.126, 18.981], [7.284, 7.659, 13.135], [8.916, 6.946, 13.788], [10.056, 6.236, 15.335], [5.292, 2.7, 19.985], [4.666, 5.407, 16.035], [8.89, 3.305, 15.89], [2.883, 4.602, 11.005], [0.015, 9.552, 15.532], [10.216, 4.451, 15.885]]}, "structure_after_r2SCAN": {"cell_angstrom": [10.5, 10.5, 30.0], "elements": "O O O O O O Si Si O Si Si O Si Si O O O Si O O O O O Si O Si O O O O O O Si O O Si Si Si O Si O O O O Si O O O Si O O Si Si Si O Si O O O Si O Si O O O Si O O O Si O O O Hf O Hf O O Hf O O O O O Hf Hf O O O O O O Hf O Hf O O O O Hf O O O O O O Hf Hf Hf Hf O O Hf O O O Hf Hf O O O Hf O O O Hf Hf Hf O Hf O O O Hf Hf O O Hf O O O O O Hf O Nb O Ga Ga O O Nb O O O O Nb O O O Nb O O O O O Ga Ga", "tags": "010010110101110000001111100001100101110110010101000011100010001111111111211221122212122212112112111122211112121122222122212122222121121112112111111111111111111111111111", "positions_angstrom": [[6.141, 8.973, 7.743], [10.34, 3.262, 12.03], [9.391, 1.949, 9.503], [10.166, 5.298, 6.697], [0.939, 7.654, 10.244], [6.963, 2.756, 8.855], [8.339, 3.212, 9.599], [3.597, 5.557, 12.128], [1.742, 6.793, 5.925], [4.943, 8.468, 10.544], [8.683, 5.002, 7.303], [8.712, 0.543, 11.497], [8.843, 3.671, 12.452], [4.785, 1.539, 12.691], [5.403, 3.307, 6.897], [3.148, 7.397, 8.101], [1.824, 9.548, 8.426], [3.17, 6.574, 6.697], [3.683, 3.306, 8.875], [4.172, 9.455, 9.492], [5.377, 8.956, 12.019], [8.17, 2.506, 13.315], [5.064, 7.253, 13.925], [3.305, 3.06, 10.444], [6.226, 7.523, 10.034], [0.199, 6.823, 6.447], [8.494, 9.266, 7.019], [4.538, 7.1, 5.968], [6.724, 8.22, 5.447], [4.475, 2.301, 11.27], [2.068, 3.162, 13.308], [7.877, 6.436, 7.081], [0.592, 8.653, 9.013], [1.918, 2.266, 10.734], [10.077, 9.801, 9.496], [9.03, 0.426, 9.946], [1.333, 7.694, 11.811], [6.063, 8.389, 13.406], [7.638, 0.006, 9.257], [4.292, 6.235, 14.875], [6.239, 9.436, 14.624], [3.407, 5.007, 6.948], [8.854, 4.558, 8.876], [10.424, 7.475, 12.658], [5.357, 8.448, 6.386], [8.852, 5.101, 13.21], [4.016, 9.436, 6.728], [3.597, 0.437, 12.963], [8.147, 7.855, 6.237], [7.968, 3.675, 6.617], [6.979, 1.038, 6.91], [7.304, 10.127, 7.73], [2.106, 10.305, 13.127], [5.301, 6.176, 10.171], [6.269, 0.896, 12.499], [4.506, 4.257, 7.864], [0.11, 7.644, 7.849], [5.345, 5.358, 8.777], [3.769, 5.128, 13.753], [3.329, 9.028, 8.176], [9.567, 7.525, 5.469], [6.842, 2.643, 7.245], [7.978, 3.703, 11.083], [9.125, 3.15, 19.21], [3.95, 7.126, 10.528], [7.854, 1.017, 12.774], [4.801, 2.511, 13.969], [2.015, 9.136, 12.004], [5.225, 5.429, 11.62], [1.186, 2.4, 12.197], [2.34, 6.577, 12.384], [0.953, 0.895, 12.744], [10.905, 3.38, 24.522], [3.194, 3.204, 14.884], [7.175, 10.271, 20.816], [10.903, 10.07, 22.997], [5.654, 8.952, 22.709], [8.346, 6.044, 18.505], [0.778, 8.932, 19.155], [5.653, 6.23, 22.51], [5.654, 3.7, 22.7], [7.401, 3.381, 24.52], [0.672, 10.209, 20.762], [9.153, 8.955, 22.704], [7.313, 9.076, 18.984], [7.403, 4.819, 22.99], [10.906, 6.186, 24.462], [10.901, 0.937, 24.474], [7.443, 5.023, 20.798], [2.152, 8.95, 22.705], [0.551, 7.469, 20.581], [3.851, 4.916, 20.901], [2.152, 7.478, 24.094], [3.863, 0.178, 20.836], [3.983, 3.717, 19.219], [9.154, 3.705, 22.708], [7.31, 1.274, 16.189], [9.702, 0.301, 16.272], [5.658, 10.303, 18.77], [9.232, 7.194, 16.982], [5.661, 0.979, 22.513], [9.153, 6.232, 22.507], [3.9, 8.626, 24.524], [6.11, 7.39, 18.456], [9.332, 8.321, 18.969], [3.142, 7.001, 15.689], [6.629, 5.57, 17.243], [2.153, 2.231, 24.098], [9.113, 6.627, 20.394], [5.653, 7.479, 24.097], [10.629, 5.409, 17.692], [2.199, 2.535, 19.73], [10.905, 4.817, 22.991], [3.904, 6.183, 24.466], [2.158, 6.227, 22.508], [10.902, 8.627, 24.521], [3.903, 10.064, 22.996], [2.204, 1.562, 17.448], [7.402, 6.187, 24.465], [7.404, 8.628, 24.522], [9.154, 0.985, 22.513], [0.51, 3.894, 19.104], [2.155, 3.698, 22.704], [9.312, 8.449, 15.079], [3.904, 3.378, 24.521], [3.904, 4.816, 22.991], [9.152, 7.482, 24.092], [5.655, 2.233, 24.095], [3.906, 0.936, 24.465], [5.698, 6.531, 20.335], [2.149, 0.978, 22.516], [4.038, 7.516, 20.633], [1.937, 4.506, 15.99], [7.404, 10.07, 22.998], [1.894, 6.444, 17.067], [7.407, 7.688, 20.633], [2.053, -0.042, 18.572], [9.154, 2.232, 24.099], [10.914, 2.338, 17.734], [2.44, 5.063, 18.743], [7.408, 0.938, 24.473], [10.796, 4.957, 20.753], [7.847, 6.312, 15.806], [2.406, 6.456, 20.435], [7.801, 8.797, 17.013], [5.631, 0.715, 20.35], [3.76, 2.813, 17.465], [7.348, 3.715, 19.492], [2.103, 0.831, 20.552], [7.261, 3.602, 17.626], [2.258, 7.585, 18.707], [7.796, 10.137, 15.58], [0.61, 8.237, 16.987], [8.325, 0.624, 18.503], [1.739, 9.583, 14.523], [8.465, 0.008, 13.855], [8.802, 2.02, 17.379], [2.323, 1.555, 15.539], [5.475, 5.007, 18.906], [7.518, 7.672, 13.131], [9.1, 6.885, 13.836], [10.38, 6.204, 15.308], [5.766, 2.579, 19.908], [5.104, 5.342, 15.945], [9.364, 3.192, 15.864], [2.976, 4.522, 11.065], [0.306, 9.525, 15.551], [10.594, 4.433, 15.849]]}, "run_times": ["melt and quench of 2 cells with the learned potential PET-MAD, 64 runs (168 atoms): 3,096 to 5,842 s each on 4 vCPUs (AMD EPYC, Intel Xeon).", "r²SCAN relaxation, 127 runs (168 atoms): 116 to 860 s each on 16 vCPUs (AMD EPYC, Intel Xeon).", "HSE06 single point, 4 runs (168 atoms): 423 to 811 s each on 16 vCPUs (AMD EPYC, Intel Xeon)."]}